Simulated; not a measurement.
{"formula": "Pd5PbP", "space_group": "P4/mmm", "property": "optical response and colour of a metal", "method": {"name": "r²SCAN", "program": "dft", "known_error": "In our tests on 21 metals, its reflectance near 633 nm missed the measured one by 4 percentage points in the median, but by 19 to 28 in copper, TiN and AuAl₂, and in an earlier test by 38 in VN."}, "notes": ["The spectrum is that of independent particles, without local fields or spin–orbit coupling. The free electrons' damping isn't calculated, but taken as 0.1 eV. The transitions between bands are smeared by 0.1 eV, and their lifetimes, which would smooth peaks and dips, are left out.", "A reflectance is a flat surface's at normal incidence, and the colour is that of its mirror reflection in daylight. They and ε are means over polarisations. The film is free-standing and has that mean ε, and the sunlight is AM1.5G. The sphere is far smaller than the wavelength, and a value for a range is a mean over photon energy.", "The lowest plasmon is taken as the first energy at which ε₁ rises through zero with an ε₂ under 2, or under 5 if that zero is sharp."], "structure": {"cell": {"a": 3.974, "c": 7.144}, "sites": [["Pd", "1a", 0, 0, 0], ["Pd", "4i", 0, 0.5, 0.3054], ["Pb", "1c", 0.5, 0.5, 0], ["P", "1b", 0, 0, 0.5]], "relaxed_in": "r²SCAN", "starting_structure": "a calculated one, made by putting other elements into a structure from the Materials Project or the Crystallography Open Database and relaxing it with the learned potential PET-OMat"}, "values": {"unscreened_plasma_energy_of_free_electrons_eV": 4.4, "least_unscreened_plasma_energy_over_polarisations_eV": 4.3, "polarisation_of_plasmon_and_onset": "none, as they are those of the mean ε", "lowest_plasmon_eV": null, "interband_onset_eV": null, "reflectance_percent": {"450 nm": 54, "550 nm": 61, "633 nm": 62, "650 nm": 61}, "permittivity_at_633_nm": {"ε1": -5.6, "ε2": 27}, "interband_ε2": {"0.5 eV": 23, "0.75 eV": 28, "1 eV": 29, "1.25 eV": 35, "1.5 eV": 30, "2 eV": 26, "3 eV": 12, "5 eV": 6.5}, "plasmonic_quality_−ε1/ε2_at_633_nm": 0.2, "colour_CIELAB": {"L*": 82, "a*": -1, "b*": 5, "C*": 5}, "sunlight_absorbed_by_an_opaque_piece_percent": 40, "daylight_through_a_10_nm_film_percent": 21, "width_of_hyperbolic_range_eV": 0.0, "absorption_of_a_small_sphere_in_water_um2_per_um3": {"400 to 700 nm": 16, "700 to 1350 nm": 4.2}, "mean_interband_ε2_from_800_to_2500_nm": 30}, "ground_state": {"method": "r²SCAN", "program": "dft", "energy_above_hull_meV_per_atom": 0, "magnetic_order": "none"}, "notes_on_the_results": {"notes": ["The free electrons' plasma energy is 4.40 eV (4.3 across c and 4.6 along c). The mean ε₁ first rises through zero at 0.81 eV, but with an ε₂ of 31 that is too damped to count as a plasmon. The mean ε has no plasmon up to 24 eV.", "Up to 8 eV, the mean ε₂ of the transitions between bands has a local peak of 35 at 1.2 eV. It is already over 1 at 0.3 eV, the lowest energy that is looked at, so no onset is given.", "At 633 nm, by axis, ε is −8.1 + 31i across c and −0.66 + 20i along c. Depending on the polarisation, it reflects 65% across c and 54% along c, a contrast of 11 points.", "The absorption of a small sphere of it in water has no strong, clear peak between 0.5 and 5 eV, but rises to 65 μm² per μm³ by 5 eV. The sphere's plasmon needs ε₁ near −3.5 and a small ε₂.", "From 4.66 eV to 5.46 eV, ε₁ is negative for one polarisation and positive for another, and that is the widest of several such stretches. But to count as hyperbolic it has to be larger in size than ε₂ in both, and no such range is 0.05 eV wide. Within that stretch it comes nearest at 5.22 eV, where ε is −0.72 + 6.3i across c and 0.75 + 6.6i along c."]}, "run_times": {"this_property": ["r²SCAN single point with independent-particle optics (7 atoms, 512 k-points, 118 bands, k·p interpolation between the k-points): 96 s on 4 vCPUs (Intel Xeon)."]}}